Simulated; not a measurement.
{"formula": "Ca2MgZn4Si3", "space_group": "P-4m2", "property": "orbital make-up of the electronic states", "method": {"name": "r²SCAN, with Löwdin's projections of the states", "program": "our DFT code", "known_error": "In our tests on 61 crystals, our DFT code and VASP agreed within 0.05 eV on a centre and 1 point on a share nine times in ten, but another choice of orbitals often changes a share by 10 to 60% of itself, and typically moves a centre by 0.1 eV, or by 0.3 for an early metal's d and 0.7 for a metal's p."}, "notes": ["Our DFT code projects the states on free atoms' orbitals, made orthogonal by Löwdin's method, and our own script averages over energy, so counts and shares are approximate.", "A shell's centre is the mean energy of the middle 80% of its filled states, over all its element's atoms, and its marks are the means around their 10% and 90% points. Its count includes its share of the bonds, so a formally empty shell has one too.", "In our tests against measurement (in arXiv:1505.05245 and arXiv:2007.11150), r²SCAN put the d states of Zn and Cd 1.6 to 3.2 eV too high.", "Energies are from the Fermi level, and states are counted down to −17 eV. A shell may have gaps between its marks, so its centre is a mean and needn't be a level. Weight in a distant band can pull a mark far out, and the centre too.", "Densities of states are of both spins, and are converged to about 5%, except beside narrow peaks and in dips. Those at the Fermi level are averaged over about 0.1 eV, so beside a steep edge they take in its tail.", "The rest of the states lies in shells that aren't named, such as most elements' outer s, or in no orbital, as between the atoms. Most metals' empty p shells aren't projected on, so their neighbours' counts and shares take in part of that weight.", "The empty d shell of Ca is projected on for the shares, and not for the counts.", "The d shell of Ca is wide enough to take in part of the neighbours' states, so its weight at the Fermi level can be too high."], "structure": {"cell": {"a": 4.119, "c": 10.863}, "sites": [["Ca", "2g", 0, 0.5, 0.2635], ["Mg", "1a", 0, 0, 0], ["Zn", "1c", 0.5, 0.5, 0.5], ["Zn", "1d", 0, 0, 0.5], ["Zn", "2g", 0, 0.5, 0.8545], ["Si", "1b", 0.5, 0.5, 0], ["Si", "2g", 0, 0.5, 0.6342]], "relaxed_in": "r²SCAN", "starting_structure": "a calculated one from the Alexandria database"}, "values": {"filled_shells": {"Zn 3d": {"electrons_per_atom": 10.0, "centre_eV": -7.86, "lower_mark_eV": -8.2, "upper_mark_eV": -7.5}, "Si 3p": {"electrons_per_atom": 4.1, "centre_eV": -3.01, "lower_mark_eV": -6.4, "upper_mark_eV": -0.9}}, "states_at_the_fermi_level_per_eV_per_atom": 0.19, "mean_states_per_eV_per_atom_in_ranges_from_the_fermi_level": {"−1.5 to 0 eV": 0.31, "−0.3 to 0 eV": 0.23, "0 to 0.3 eV": 0.17, "0 to 1.5 eV": 0.26}, "shares_at_the_fermi_level_percent": {"Si 3p": 40, "Ca 3d": 24, "Zn 3d": 2, "the rest": 34}, "states_at_the_fermi_level_per_eV_per_atom_of_its_element": {"Ca 3d": 0.23, "Zn 3d": 0.01, "Si 3p": 0.26}}, "ground_state": {"method": "r²SCAN", "program": "our DFT code", "energy_above_hull_meV_per_atom": 43, "magnetic_order": "none"}, "notes_on_the_results": {"notes": ["Within 1.5 eV of the Fermi level the density of states, per eV and atom and averaged over about 0.1 eV, is highest (0.52) at +1.40 eV. Within 1.5 eV of the Fermi level it is lowest (0.11) at +0.60 eV."]}, "run_times": {"this_property": ["Our DFT code, r²SCAN single point with density of states, 2 runs (10 atoms, 324 k-points, 1,536-point k-mesh for the density of states): 19 to 25 s each on 16 vCPUs (AMD EPYC).", "Of these, the runs added for the analysis of the shells (methods run: r²SCAN) used 5.1 vCPU-minutes.", "Of these, the runs added for the analysis of the Fermi level (methods run: r²SCAN) used 6.7 vCPU-minutes.", "A calculation may also rest on runs that weren't added for it."]}}